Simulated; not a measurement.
{"formula": "AsSBr", "space_group": "P2_1/c", "property": "orbital make-up of the electronic states", "method": {"name": "r²SCAN+rVV10, with Löwdin's projections of the states", "program": "our DFT code", "known_error": "In our tests on 61 crystals, our DFT code and VASP agreed within 0.05 eV on a centre and 1 point on a share nine times in ten, but another choice of orbitals often changes a share by 10 to 60% of itself, and typically moves a centre by 0.1 eV, or by 0.3 for an early metal's d and 0.7 for a metal's p."}, "notes": ["Our DFT code projects the states on free atoms' orbitals, made orthogonal by Löwdin's method, and our own script averages over energy, so counts and shares are approximate.", "A shell's centre is the mean energy of the middle 80% of its filled states, over all its element's atoms, and its marks are the means around their 10% and 90% points. Its count includes its share of the bonds, so a formally empty shell has one too.", "Energies are from the valence-band top, and states are counted down to −17 eV. A shell may have gaps between its marks, so its centre is a mean and needn't be a level. Weight in a distant band can pull a mark far out, and the centre too.", "The shares of the highest filled and the lowest empty state are means over any states that are degenerate with them. Those within 0.3 eV can differ, since a flatter band nearby can outweigh that state.", "The rest of the states lies in shells that aren't named, such as most elements' outer s, or in no orbital, as between the atoms.", "These states are calculated without spin–orbit coupling, which would split Br 4p.", "The remaining notes are on the crystal's structure and ground state.", "The gap in r²SCAN+rVV10 is typically 20 to 30% too narrow, by our tests."], "values": {"filled_shells": {"As 4s": {"electrons_per_atom": 1.8, "centre_eV": -9.85, "lower_mark_eV": -15.2, "upper_mark_eV": -1.8}, "As 4p": {"electrons_per_atom": 2.6, "centre_eV": null, "lower_mark_eV": null, "upper_mark_eV": -1.2}, "S 3p": {"electrons_per_atom": 4.3, "centre_eV": -2.48, "lower_mark_eV": null, "upper_mark_eV": -0.5}, "Br 4p": {"electrons_per_atom": 5.3, "centre_eV": -2.09, "lower_mark_eV": -4.4, "upper_mark_eV": -0.8}}, "shares_within_0.3_eV_of_the_valence_band_top_percent": {"S 3p": 54, "Br 4p": 26, "As 4p": 12, "As 4s": 6, "the rest": 2}, "shares_within_0.3_eV_of_the_conduction_band_bottom_percent": {"As 4p": 58, "Br 4p": 18, "S 3p": 9, "As 4s": 2, "the rest": 12}, "shares_of_the_highest_filled_state_percent": {"S 3p": 53, "Br 4p": 29, "As 4p": 11, "As 4s": 4, "the rest": 2}, "shares_of_the_lowest_empty_state_percent": {"As 4p": 53, "Br 4p": 15, "S 3p": 10, "As 4s": 4, "the rest": 18}}, "structure": {"cell": {"a": 8.374, "b": 4.098, "c": 12.841, "beta": 134.98}, "sites": [["As", "4e", 0.0032, 0.1555, 0.3615], ["S", "4e", 0.2191, 0.0388, 0.3192], ["Br", "4e", 0.3052, 0.4824, 0.5789]], "relaxed_in": "r²SCAN+rVV10", "starting_structure": "a calculated one from the Open Quantum Materials Database"}, "ground_state": {"method": "r²SCAN+rVV10", "program": "our DFT code", "energy_above_hull_meV_per_atom": 0, "magnetic_order": "none"}, "notes_on_the_results": {"notes": ["Part of As 4p lies far down, among the s bands, which pull its lower mark down to −12.2 eV, and can pull its centre too, which comes out at −4.26 eV, so neither is given as a value.", "Part of S 3p lies far down, among the s bands, which pull its lower mark down to −6.7 eV, so that isn't given as a value."]}, "run_times": {"this_property": ["Our DFT code, r²SCAN+rVV10 single point with density of states (12 atoms, 54 k-points, 588-point k-mesh for the density of states): 22 s on 16 vCPUs (AMD EPYC)."]}}